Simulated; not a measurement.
{"formula": "TlCeCr2O8", "space_group": "C2/m", "property": "orbital make-up of the electronic states", "method": {"name": "r²SCAN+U (U = 1 eV on Ce and 1 eV on Cr), with Löwdin's projections of the states", "program": "dft", "known_error": "We haven't tested it with a U on an f shell, and without a U another choice of orbitals often changes a share by 10 to 60% of itself, and typically moves a centre by 0.1 eV, or by 0.3 for an early metal's d and 0.7 for a metal's p."}, "notes": ["The DFT code projects the states on free atoms' orbitals, made orthogonal by Löwdin's method, and our own script averages over energy, so counts and shares are approximate.", "A shell's centre is the mean energy of the middle 80% of its filled states, over all its element's atoms, and its marks are the means around their 10% and 90% points. Its count includes its share of the bonds, so a formally empty shell has one too.", "What a shell has below the lowest energy that is counted, as in the 2s bands of N, O and F, is left out, so its count can be short.", "Energies are from the valence-band top, and states are counted down to −12 eV, or −17 for Tl 6s. A shell may have gaps between its marks, so its centre is a mean and needn't be a level. Weight in a distant band can pull a mark far out, and the centre too.", "The U lowers the filled states of the shell that it acts on and raises the empty ones, so these figures depend on its size.", "The shares of the highest filled and the lowest empty state are means over any states that are degenerate with them. Those within 0.3 eV can differ, since a flatter band nearby can outweigh that state.", "The rest of the states lies in shells that aren't named, such as most elements' outer s, or in no orbital, as between the atoms. Most metals' empty p shells aren't projected on, so their neighbours' counts and shares take in part of that weight.", "The d shell of Ce is wide enough to take in part of the neighbours' states, so its weight in the filled states can be too high.", "These states are calculated without spin–orbit coupling, which would split Ce 4f and Tl 6p.", "The remaining notes are on the crystal's structure and ground state.", "In our tests on UO₂, CeO₂ and CeF₃, the gap in r²SCAN+U was about 1 to 3 eV too narrow (against the measured gaps in Chen and Kaltsoyannis, J. Phys. Chem. C 126, 11426, 2022; Lukens et al., Chemical Science, 2023; and Itoh et al., Journal of Luminescence, 2009).", "r²SCAN+U can choose the wrong magnetic order, or give one to a crystal that really has none."], "caution": "The crystal's structure or ground state is in some doubt; see the notes after the results.", "values": {"filled_shells": {"Tl 6s": {"electrons_per_atom": 1.9, "centre_eV": -4.26, "lower_mark_eV": -6.9, "upper_mark_eV": -2.6}, "Tl 6p": {"electrons_per_atom": 0.4, "centre_eV": -5.18, "lower_mark_eV": -6.5, "upper_mark_eV": -3.3}, "Ce 5d": {"electrons_per_atom": 1.0, "centre_eV": -5.37, "lower_mark_eV": -6.7, "upper_mark_eV": -3.3}, "Ce 4f": {"electrons_per_atom": 1.2, "centre_eV": -0.29, "lower_mark_eV": -3.9, "upper_mark_eV": 0.0}, "Cr 3d": {"electrons_per_atom": 3.9, "centre_eV": -6.14, "lower_mark_eV": -6.7, "upper_mark_eV": -5.3}, "O 2p": {"electrons_per_atom": 4.6, "centre_eV": -4.56, "lower_mark_eV": -6.4, "upper_mark_eV": -3.0}}, "shares_within_0.3_eV_of_the_valence_band_top_percent": {"Ce 4f": 100}, "shares_within_0.3_eV_of_the_conduction_band_bottom_percent": {"Cr 3d": 54, "O 2p": 32, "Ce 5d": 6, "Tl 6p": 3, "Ce 4f": 1, "the rest": 4}, "shares_of_the_highest_filled_state_percent": {"Ce 4f": 100}, "shares_of_the_lowest_empty_state_percent": {"Cr 3d": 55, "O 2p": 27, "Ce 5d": 12, "Tl 6p": 4, "the rest": 3}, "other_spins_edge_below_the_valence_band_top_eV": 2.48, "other_spins_edge_above_the_conduction_band_bottom_eV": 0.02, "top_and_bottom_have_opposite_spins": false}, "structure": {"cell": {"a": 8.95, "b": 5.873, "c": 8.352, "beta": 93.43}, "sites": [["Tl", "2a", 0, 0, 0], ["Ce", "2c", 0, 0, 0.5], ["Cr", "4i", 0.3853, 0, 0.7267], ["O", "4i", 0.2609, 0, 0.5732], ["O", "4i", 0.3076, 0, 0.894], ["O", "8j", 0.0104, 0.2673, 0.2856]], "relaxed_in": "r²SCAN+U (U = 1 eV on Ce and 1 eV on Cr)", "starting_structure": "a calculated one from the Alexandria database"}, "ground_state": {"method": "r²SCAN+U", "program": "dft", "energy_above_hull_meV_per_atom": 67, "magnetic_order": "ferromagnetic", "kind_of_order_is_decided_in_this_method": false}, "notes_on_the_results": {"notes": ["The remaining notes are on the crystal's structure and ground state.", "The crystal's relaxation moved far from the starting structure.", "The magnetic order is undecided, since the lowest states are too close to rank with confidence.", "The magnetic order is in doubt, since the runs that ranked the orders may have filled the orbitals differently.", "The electrons with a U may settle in several states, and this is the lowest that a search found in this cell."]}, "run_times": {"this_property": ["r²SCAN+U single point with density of states (12 atoms, 144 k-points, 1,008-point k-mesh for the density of states, spin-polarised): 1.7 min on 16 vCPUs (Intel Xeon)."]}}